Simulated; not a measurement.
{"formula": "LuBiO3", "space_group": "R3c", "property": "Pockels effect", "method": {"name": "r²SCAN perturbation theory for χ⁽²⁾, the Raman tensors, the Born charges and the vibrations at Γ, in a clamped cell at 0 K and at low optical frequency", "program": "The DFT code, with our own scripts for combining those by Veithen, Gonze and Ghosez's formula", "known_error": "In our tests on ten bulk crystals with gaps over 1.5 eV in r²SCAN, a main entry was typically 16% from the measured one and 0.6 to 1.3 times it, but three or four times off against films of AlN and GaN, and other entries were rougher."}, "notes": ["r is in Voigt's notation, with x along a and z along c. Symmetry gives the entries that aren't listed, and all change sign in the inverted crystal.", "Each largest value is over all polarisations of the light and directions of the field. The field's sense, which isn't given, is the one that makes r positive, and its parts' signs follow that.", "A field E changes the refractive index n by −n³rE/2.", "Where a cation has a lone pair, as Pb, Bi and Sn can, r²SCAN can greatly overstate the polar distortion, as it did in PbTiO₃ and Sn₂P₂S₆.", "The tests that give the known error had no compound of Bi.", "The values leave out spin–orbit coupling.", "The remaining notes are on the crystal's structure and ground state.", "With spin–orbit coupling a gap in r²SCAN is usually too narrow, so it needn't be nearer the real one than the gap without."], "caution": "The crystal's structure or ground state is in some doubt; see the notes after the results.", "structure": {"cell": {"a": 5.955, "c": 14.895}, "sites": [["Lu", "6a", 0, 0, 0], ["Bi", "6a", 0, 0, 0.2121], ["O", "18b", 0.0369, 0.4258, 0.2755]], "relaxed_in": "r²SCAN", "starting_structure": "a calculated one from the Materials Project"}, "values": {"largest_r_pm_per_V": 19.3, "largest_n3r_pm_per_V": 215, "largest_n3r_over_the_permittivity_along_the_field_pm_per_V": 8.34, "of_the_largest_r": {"light_polarised": "at θ = 53° from z and φ = −30° from x", "field": "at θ = 52° from z and φ = −30° from x", "electrons_part_pm_per_V": 2.05, "ions_part_pm_per_V": 17.2, "clamped_permittivity_along_the_field": 26.7, "vibrations_that_give_most": [{"frequency_cm-1": 72, "part_pm_per_V": 4.87, "kinetic_energy": "79% on Bi and 17% on Lu"}, {"frequency_cm-1": 238, "part_pm_per_V": 4.57, "kinetic_energy": "83% on O and 17% on Lu"}, {"frequency_cm-1": 132, "part_pm_per_V": 2.65, "kinetic_energy": "44% on Bi, 42% on Lu and 14% on O"}]}, "of_the_largest_n3r_over_the_permittivity": {"light_polarised": "at θ = 54° from z and φ = −30° from x", "field": "at θ = 37° from z and φ = −30° from x", "refractive_index": 2.235, "r_pm_per_V": 18.6, "electrons_part_pm_per_V": 1.93, "ions_part_pm_per_V": 16.7, "clamped_permittivity_along_the_field": 24.9, "vibrations_that_give_most": [{"frequency_cm-1": 72, "part_pm_per_V": 3.72, "kinetic_energy": "79% on Bi and 17% on Lu"}, {"frequency_cm-1": 238, "part_pm_per_V": 3.47, "kinetic_energy": "83% on O and 17% on Lu"}]}, "r_pm_per_V": {"r33": -12.1, "r13": -11.9, "r51": -11.4, "r22": -6.54}, "electrons_parts_pm_per_V": {"r33": -0.74, "r13": -1.32, "r51": -1.36, "r22": -0.67}, "ions_parts_pm_per_V": {"r33": -11.4, "r13": -10.5, "r51": -10.1, "r22": -5.86}, "refractive_indices_for_light_polarised": {"across c": 2.247, "along c": 2.212}}, "ground_state": {"method": "r²SCAN", "program": "dft", "energy_above_hull_meV_per_atom": 42, "magnetic_order": "none"}, "notes_on_the_results": {"notes": ["The electrons' response keeps r²SCAN's own gap, which is about 3.8 eV on its k-mesh, though a mesh can miss the band edges. The cell is clamped, as above its acoustic resonances, so the part that a piezoelectric strain adds is left out.", "The product n³r is largest for about the same light and field as r.", "The remaining notes are on the crystal's structure and ground state.", "Another structure of this formula, one built by analogy in space group C2/c, lies 11 meV per atom below the crystal.", "Without spin–orbit coupling, a wide gap in r²SCAN of an oxide of Bi is typically within about 10% of the measured edge of absorption."]}, "run_times": {"this_property": ["r²SCAN DFPT Raman tensors and χ⁽²⁾ with their ground state (10 atoms, 3×3×3 k-mesh, 5×5×5 k-mesh for the density and further k-points of its own for the field's response): 41 s on 16 vCPUs (AMD EPYC).", "r²SCAN DFPT Γ-point phonons, permittivity and Born charges with their ground state (10 atoms, 4×4×4 k-mesh, further k-points of its own for the field's response): 98 s on 4 vCPUs (Intel Xeon 6975P-C).", "Together these used 17 vCPU-minutes."]}}